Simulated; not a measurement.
{"material": "LaCu₂ on Ga₂AsP(001)", "family": "metallic compounds on III–V and II–VI semiconductors", "design": {"semiconductor": "Ga2AsP", "face": "(001)", "contact": "LaCu2"}, "name": "LaCu₂ on Ga₂AsP(001)", "semiconductor": "Ga2AsP", "semiconductor_face": "(001)", "contact": "LaCu2", "contact_structure": "relaxed from COD 1524225", "contact_space_group": "P6/mmm", "spin": "none, so any magnetic order is left out", "terminating_element": null, "segregated_element": null, "method": "Periodic cells of alternating semiconductor and contact, each with two interfaces and its own orientation of the contact, which takes the strain. The learned potential PET-MAD chose each cell's endings and arrangement. Our DFT code then relaxed all but the semiconductor's middle in r²SCAN (PAW, 480 eV). A barrier joins r²SCAN's Fermi level to the bulk's HSE06 band edges through the electrostatic potential in that middle, with spin–orbit coupling in the valence edge. It and the interface energy are means of the cell's two interfaces. The interface energy is against the bulk semiconductor and the strained contact, whose strain energy is the learned potential's, at the chemical potentials given, which are in the middle of any range that is left free, and against the pure element for any added atoms. That with no reservoir has each cell at the potentials that favour it least, of those that the two crystals allow with the difference between the two mixed elements held as given. A relaxation has settled once its forces are under 0.12 eV/Å and the next step promises under 0.03 eV, or once they are under 0.35 eV/Å and two steps have gained under 0.03 eV.", "check_against_measurements": {"summary": "This method failed its comparison with measurements on such contacts. Against 47 published barriers of cleanly laid contacts on III–V crystals, nearly all pure metals and two on an antimony-covered face, it was 0.30 eV off (root mean square), and 0.19 eV too low on average. The difference between two contacts on one crystal was 0.22 eV off, which is worse than the 0.17 eV of predicting none, though the difference between two semiconductors under one metal did beat that. These compounds, the ordered alloys and interface energies are unchecked. So these values are this method's, and aren't known to be a real contact's.", "properties": {}}, "notes": ["arsenic's chemical potential is against its layers as r²SCAN relaxed them, which lie much further apart than in grey arsenic", "every interface is clean and at 0 K; the search lets the outer 3 to 4 Å of each crystal mix, which for a reactive metal can take up most or all of the contact, as that may be only 11 Å thick", "the search is short and can miss the lowest arrangement, and the barriers have no image lowering or band bending", "the k-mesh is shifted to leave out the zone's centre, so states at a band's very edge aren't sampled; a negative barrier means that the Fermi level lies in the band, and its size is rough", "VASP supplied the band edges' small steps from the k-mesh to the true extrema, and the spin–orbit shift", "the two mixed elements' chemical potentials differ as the energies of formation of GaAs and GaP do, or as nearly as the contact allows", "Ga₂AsP is an ordered crystal, which stands for the alloy with equal parts"], "caution": "Some of these results are doubtful; see the notes after them.", "electron_barrier_eV": 0.74, "hole_barrier_eV": 1.07, "hse06_band_gap_eV": 1.81, "interface_energy_J_per_m2": -1.15, "interface_energy_with_no_reservoir_J_per_m2": -0.71, "values_are": "means over the cells", "cells_without_a_result": 0, "barrier_standard_error_eV": 0.14, "barrier_standard_error_is": "from these cells' scatter", "chemical_potentials_against_the_elements_eV": {"Ga": -0.44, "As": -0.44, "P": -0.59, "La": -0.3, "Cu": -0.15}, "cells": [{"contact_face": "(10-11)", "contact_strains_percent": [4.8, -4.2], "area_angstrom2": 46.3, "formula": "As14Cu17Ga26La13P15", "electron_barrier_eV": 0.7, "hole_barrier_eV": 1.11, "interface_energy_J_per_m2": -1.25, "k_mesh": [6, 4, 1], "largest_force_eV_per_angstrom": 0.083, "relaxation_settled": true, "thickest_mixed_layer_angstrom": 3.9, "contact_atoms": 30, "contact_atoms_over_3.6_angstrom_from_the_semiconductors": 9, "structure_from_the_learned_potential": {"lattice_angstrom": [[3.93, 3.931, 0.0], [-7.861, 3.931, 0.0], [0.215, 1.294, 38.783]], "species": ["La", "La", "Cu", "Cu", "P", "Cu", "P", "P", "La", "Ga", "Cu", "Cu", "La", "Ga", "La", "As", "As", "As", "Ga", "Ga", "Ga", "P", "P", "P", "Ga", "Ga", "Ga", "As", "As", "As", "Ga", "Ga", "Ga", "P", "P", "P", "Ga", "Ga", "Ga", "As", "As", "As", "Ga", "Ga", "Ga", "P", "P", "P", "Ga", "Ga", "Ga", "As", "As", "As", "Ga", "Ga", "Ga", "P", "P", "P", "La", "La", "Ga", "Ga", "Ga", "As", "As", "La", "Cu", "La", "Cu", "Cu", "Cu", "La", "La", "Cu", "Cu", "Cu", "Cu", "La", "La", "Cu", "Cu", "Cu", "Cu"], "cartesian_positions_angstrom": [[-4.788, 6.227, -16.725], [-2.749, 2.099, -15.995], [0.41, 0.987, -15.689], [-1.491, 4.798, -15.679], [-4.299, 4.207, -14.638], [0.536, 3.314, -14.89], [-1.244, 0.132, -14.29], [-0.691, 4.495, -13.36], [-2.749, 6.56, -13.461], [-5.994, 5.665, -13.635], [-1.021, 2.206, -13.274], [-3.554, 2.679, -12.943], [1.75, 3.939, -11.385], [-4.984, 4.296, -11.525], [-1.933, 3.97, -10.694], [-3.979, 6.095, -10.002], [-0.036, 1.812, -9.896], [-3.859, 1.976, -9.671], [-5.931, 5.865, -8.408], [-1.962, 5.993, -8.274], [-1.887, 1.886, -8.215], [-5.9, 3.982, -6.964], [1.972, 3.854, -6.947], [-1.972, 3.947, -6.982], [-3.93, 3.931, -5.61], [0.0, 0.0, -5.61], [0.0, 3.931, -5.61], [-3.93, 5.896, -4.171], [0.0, 1.965, -4.171], [0.0, 5.896, -4.171], [-5.896, 5.896, -2.731], [-1.965, 1.965, -2.731], [-1.965, 5.896, -2.731], [-5.896, 3.931, -1.39], [1.965, 3.931, -1.39], [-1.965, 3.931, -1.39], [-3.93, 3.931, -0.048], [0.0, 0.0, -0.048], [0.0, 3.931, -0.048], [-3.93, 5.896, 1.39], [0.0, 1.965, 1.39], [0.0, 5.896, 1.39], [-5.896, 5.896, 2.83], [-1.965, 1.965, 2.83], [-1.965, 5.896, 2.83], [-5.896, 3.931, 4.172], [1.965, 3.931, 4.172], [-1.965, 3.931, 4.172], [-3.93, 3.931, 5.513], [0.0, 0.0, 5.513], [0.0, 3.931, 5.513], [-3.952, 5.896, 6.929], [0.072, 1.963, 6.967], [-0.049, 5.895, 6.979], [-1.936, 1.995, 8.305], [-5.801, 5.91, 8.46], [-2.084, 5.92, 8.408], [-5.938, 3.926, 9.828], [1.973, 3.991, 9.87], [-1.948, 3.913, 9.77], [0.066, 1.976, 11.014], [-0.066, 6.031, 10.871], [-2.279, 4.367, 12.348], [-3.035, 6.706, 11.977], [2.46, 3.449, 12.429], [-0.933, 1.487, 14.026], [-2.541, 5.823, 14.8], [-5.525, 4.68, 14.268], [-2.874, 3.244, 14.475], [0.176, 4.295, 14.581], [-4.345, 7.344, 15.43], [-4.598, 2.503, 16.416], [1.714, 2.667, 16.951], [-1.454, 1.721, 17.102], [-3.374, 4.96, 17.46], [-6.493, 4.07, 17.254], [-0.112, 4.353, 17.92], [-1.79, 3.6, 19.805], [-4.376, 7.31, 18.921], [-5.014, 2.571, 19.866], [0.899, 2.055, 19.785], [-3.808, 5.179, 20.413], [-2.251, 1.114, 19.865], [0.047, 4.36, 21.587], [-5.429, 4.576, 22.323]]}, "structure_relaxed_in_r2scan": {"lattice_angstrom": [[3.93, 3.931, 0.0], [-7.861, 3.931, 0.0], [0.18, 1.29, 38.85]], "species": ["La", "La", "Cu", "Cu", "P", "Cu", "P", "P", "La", "Ga", "Cu", "Cu", "La", "Ga", "La", "As", "As", "As", "Ga", "Ga", "Ga", "P", "P", "P", "Ga", "Ga", "Ga", "As", "As", "As", "Ga", "Ga", "Ga", "P", "P", "P", "Ga", "Ga", "Ga", "As", "As", "As", "Ga", "Ga", "Ga", "P", "P", "P", "Ga", "Ga", "Ga", "As", "As", "As", "Ga", "Ga", "Ga", "P", "P", "P", "La", "La", "Ga", "Ga", "Ga", "As", "As", "La", "Cu", "La", "Cu", "Cu", "Cu", "La", "La", "Cu", "Cu", "Cu", "Cu", "La", "La", "Cu", "Cu", "Cu", "Cu"], "cartesian_positions_angstrom": [[-4.81, 6.263, -16.731], [-2.701, 2.193, -16.012], [0.398, 1.038, -15.72], [-1.387, 4.83, -15.679], [-4.372, 4.206, -14.637], [0.555, 3.37, -14.886], [-1.212, 0.147, -14.3], [-0.681, 4.509, -13.325], [-2.768, 6.516, -13.472], [-6.04, 5.656, -13.648], [-1.034, 2.232, -13.337], [-3.549, 2.726, -13.001], [1.748, 3.962, -11.395], [-5.044, 4.248, -11.462], [-1.936, 3.944, -10.706], [-3.981, 6.076, -9.977], [-0.042, 1.815, -9.851], [-3.864, 1.952, -9.633], [-5.934, 5.861, -8.403], [-1.973, 5.982, -8.271], [-1.898, 1.888, -8.177], [-5.902, 3.973, -6.952], [1.978, 3.848, -6.928], [-1.974, 3.951, -6.955], [-3.93, 3.931, -5.61], [0.0, 0.0, -5.61], [0.0, 3.931, -5.61], [-3.93, 5.896, -4.171], [0.0, 1.965, -4.171], [0.0, 5.896, -4.171], [-5.896, 5.896, -2.731], [-1.965, 1.965, -2.731], [-1.965, 5.896, -2.731], [-5.896, 3.931, -1.39], [1.965, 3.931, -1.39], [-1.965, 3.931, -1.39], [-3.93, 3.931, -0.048], [0.0, 0.0, -0.048], [0.0, 3.931, -0.048], [-3.93, 5.896, 1.39], [0.0, 1.965, 1.39], [0.0, 5.896, 1.39], [-5.896, 5.896, 2.83], [-1.965, 1.965, 2.83], [-1.965, 5.896, 2.83], [-5.896, 3.931, 4.172], [1.965, 3.931, 4.172], [-1.965, 3.931, 4.172], [-3.93, 3.931, 5.513], [0.0, 0.0, 5.513], [0.0, 3.931, 5.513], [-3.958, 5.893, 6.917], [0.08, 1.962, 6.945], [-0.041, 5.895, 6.951], [-1.927, 1.981, 8.273], [-5.805, 5.924, 8.458], [-2.073, 5.894, 8.374], [-5.971, 3.906, 9.788], [1.952, 4.026, 9.834], [-1.92, 3.885, 9.711], [0.063, 2.044, 11.044], [-0.058, 6.066, 10.863], [-2.166, 4.4, 12.452], [-3.055, 6.673, 11.916], [2.504, 3.427, 12.523], [-0.896, 1.478, 14.028], [-2.57, 5.783, 14.797], [-5.553, 4.603, 14.252], [-2.893, 3.231, 14.573], [0.207, 4.28, 14.584], [-4.372, 7.319, 15.462], [-4.618, 2.488, 16.464], [1.695, 2.67, 16.981], [-1.463, 1.736, 17.101], [-3.37, 4.998, 17.482], [-6.503, 4.071, 17.302], [-0.121, 4.356, 17.971], [-1.813, 3.611, 19.817], [-4.365, 7.346, 18.977], [-4.998, 2.616, 19.973], [0.889, 2.078, 19.819], [-3.814, 5.232, 20.438], [-2.259, 1.155, 19.876], [0.096, 4.396, 21.624], [-5.458, 4.592, 22.362]]}}, {"contact_face": "(11-20)", "contact_strains_percent": [5.5, 1.8], "area_angstrom2": 61.8, "formula": "As21Cu23Ga36La17P20", "electron_barrier_eV": 0.99, "hole_barrier_eV": 0.82, "interface_energy_J_per_m2": -1.27, "rough_electron_barriers_at_the_semiconductors_upper_and_lower_faces_from_the_field_in_its_middle_eV": [1.2, 0.78], "k_mesh": [4, 4, 1], "largest_force_eV_per_angstrom": 0.035, "relaxation_settled": true, "thickest_mixed_layer_angstrom": 4.6, "contact_atoms": 40, "contact_atoms_over_3.6_angstrom_from_the_semiconductors": 17, "structure_from_the_learned_potential": {"lattice_angstrom": [[7.861, 0.0, 0.0], [0.0, 7.861, 0.0], [-0.401, 2.08, 41.436]], "species": ["La", "La", "Cu", "Cu", "Cu", "Cu", "P", "P", "P", "P", "Ga", "Cu", "La", "La", "La", "La", "Cu", "Ga", "Ga", "Ga", "As", "As", "As", "As", "Ga", "Ga", "Ga", "Ga", "P", "P", "P", "P", "Ga", "Ga", "Ga", "Ga", "As", "As", "As", "As", "Ga", "Ga", "Ga", "Ga", "P", "P", "P", "P", "Ga", "Ga", "Ga", "Ga", "As", "As", "As", "As", "Ga", "Ga", "Ga", "Ga", "P", "P", "P", "P", "Ga", "Ga", "Ga", "Ga", "As", "As", "As", "As", "Ga", "Ga", "Ga", "Ga", "P", "P", "P", "P", "Ga", "Ga", "Ga", "Ga", "As", "As", "La", "La", "La", "Cu", "As", "As", "As", "La", "Cu", "Cu", "La", "Cu", "Cu", "Cu", "Cu", "Cu", "Cu", "La", "La", "Cu", "Cu", "Cu", "Cu", "La", "La", "Cu", "Cu", "Cu", "Cu", "La", "La"], "cartesian_positions_angstrom": [[6.528, 1.97, -16.186], [6.618, 5.864, -16.191], [3.878, 7.828, -16.069], [3.885, 3.951, -16.047], [1.241, 0.02, -15.973], [1.238, 3.896, -15.917], [2.447, 5.883, -16.008], [2.551, 1.962, -15.986], [5.364, 3.938, -14.238], [5.309, 7.84, -14.221], [7.729, 7.858, -13.867], [7.677, 3.924, -13.769], [2.21, 2.007, -13.259], [2.24, 5.851, -13.275], [5.892, 1.964, -12.055], [5.902, 5.882, -12.05], [0.664, 7.854, -11.407], [0.608, 3.929, -11.279], [3.216, -0.007, -11.085], [3.353, 3.927, -11.067], [0.132, 1.87, -9.908], [0.133, 5.984, -9.904], [3.874, 5.911, -9.673], [3.872, 1.943, -9.675], [5.994, 5.895, -8.36], [5.993, 1.961, -8.365], [1.908, 5.9, -8.231], [1.905, 1.959, -8.234], [5.914, -0.001, -7.002], [5.912, 3.926, -7.01], [1.953, 7.861, -6.924], [1.95, 3.929, -6.937], [0.0, 0.0, -5.61], [7.861, 3.931, -5.61], [3.93, 7.862, -5.61], [3.93, 3.931, -5.61], [0.0, 1.965, -4.171], [0.0, 5.896, -4.171], [3.93, 1.965, -4.171], [3.93, 5.896, -4.171], [5.896, 1.965, -2.731], [5.896, 5.896, -2.731], [1.965, 1.965, -2.731], [1.965, 5.896, -2.731], [5.896, 0.0, -1.39], [5.896, 3.931, -1.39], [1.965, 7.862, -1.39], [1.965, 3.931, -1.39], [0.0, 0.0, -0.048], [7.861, 3.931, -0.048], [3.93, 7.862, -0.048], [3.93, 3.931, -0.048], [0.0, 1.965, 1.39], [0.0, 5.896, 1.39], [3.93, 1.965, 1.39], [3.93, 5.896, 1.39], [5.896, 1.965, 2.83], [5.896, 5.896, 2.83], [1.965, 1.965, 2.83], [1.965, 5.896, 2.83], [5.896, 0.0, 4.172], [5.896, 3.931, 4.172], [1.965, 7.862, 4.172], [1.965, 3.931, 4.172], [0.0, 0.0, 5.513], [7.861, 3.931, 5.513], [3.93, 7.862, 5.513], [3.93, 3.931, 5.513], [-0.017, 1.961, 6.955], [-0.057, 5.902, 6.944], [3.986, 1.959, 6.926], [3.937, 5.9, 6.992], [2.01, 1.889, 8.287], [1.902, 5.896, 8.338], [5.892, 2.027, 8.449], [5.908, 5.898, 8.484], [1.942, 3.854, 9.581], [1.907, 7.829, 9.711], [5.905, 0.057, 9.832], [6.041, 3.949, 9.874], [3.886, 4.091, 10.766], [0.034, 0.86, 10.936], [3.867, 7.843, 11.069], [0.996, 3.222, 11.685], [3.405, 2.069, 12.377], [3.731, 5.863, 12.552], [6.189, 3.634, 12.906], [2.058, 7.85, 14.436], [2.086, 4.098, 14.572], [4.951, 5.972, 14.623], [7.408, 5.928, 14.676], [4.38, 2.006, 14.788], [7.814, 2.037, 14.948], [6.134, 0.124, 16.582], [3.484, 6.047, 16.653], [0.93, 6.014, 16.754], [6.151, 4.033, 16.837], [3.409, 2.082, 16.925], [1.01, 2.093, 17.008], [7.423, 6.047, 18.827], [7.386, 2.036, 18.911], [4.899, 6.054, 18.789], [4.901, 2.032, 18.841], [2.256, 0.041, 18.822], [2.254, 4.114, 18.856], [3.625, 6.005, 20.893], [3.588, 2.081, 20.891], [0.867, 6.013, 20.913], [0.911, 2.072, 20.903], [6.177, 0.099, 21.005], [6.169, 4.041, 21.018], [7.462, 5.988, 23.104], [7.464, 2.089, 23.096], [4.86, 6.015, 23.098], [4.862, 2.068, 23.091], [2.275, 0.111, 22.73], [2.246, 4.04, 22.747]]}, "structure_relaxed_in_r2scan": {"lattice_angstrom": [[7.861, 0.0, 0.0], [0.0, 7.861, 0.0], [-0.546, 2.079, 41.534]], "species": ["La", "La", "Cu", "Cu", "Cu", "Cu", "P", "P", "P", "P", "Ga", "Cu", "La", "La", "La", "La", "Cu", "Ga", "Ga", "Ga", "As", "As", "As", "As", "Ga", "Ga", "Ga", "Ga", "P", "P", "P", "P", "Ga", "Ga", "Ga", "Ga", "As", "As", "As", "As", "Ga", "Ga", "Ga", "Ga", "P", "P", "P", "P", "Ga", "Ga", "Ga", "Ga", "As", "As", "As", "As", "Ga", "Ga", "Ga", "Ga", "P", "P", "P", "P", "Ga", "Ga", "Ga", "Ga", "As", "As", "As", "As", "Ga", "Ga", "Ga", "Ga", "P", "P", "P", "P", "Ga", "Ga", "Ga", "Ga", "As", "As", "La", "La", "La", "Cu", "As", "As", "As", "La", "Cu", "Cu", "La", "Cu", "Cu", "Cu", "Cu", "Cu", "Cu", "La", "La", "Cu", "Cu", "Cu", "Cu", "La", "La", "Cu", "Cu", "Cu", "Cu", "La", "La"], "cartesian_positions_angstrom": [[6.612, 1.981, -16.141], [6.679, 5.867, -16.165], [3.913, 7.825, -16.084], [3.915, 3.95, -16.069], [1.328, 0.018, -15.974], [1.327, 3.901, -15.89], [2.458, 5.884, -16.034], [2.55, 1.964, -15.986], [5.399, 3.946, -14.264], [5.351, 7.842, -14.259], [7.788, 7.845, -13.84], [7.732, 3.941, -13.75], [2.304, 2.011, -13.236], [2.395, 5.849, -13.278], [5.875, 1.967, -12.109], [5.894, 5.895, -12.09], [0.66, 7.85, -11.422], [0.604, 3.944, -11.263], [3.2, -0.006, -11.064], [3.325, 3.932, -11.028], [0.114, 1.864, -9.921], [0.111, 5.997, -9.9], [3.854, 5.912, -9.656], [3.856, 1.946, -9.663], [5.994, 5.893, -8.368], [5.997, 1.966, -8.376], [1.89, 5.901, -8.229], [1.887, 1.958, -8.238], [5.913, 0.001, -7.002], [5.912, 3.928, -7.002], [1.946, 7.862, -6.914], [1.943, 3.928, -6.928], [0.0, 0.0, -5.61], [7.861, 3.931, -5.61], [3.93, 7.862, -5.61], [3.93, 3.931, -5.61], [0.0, 1.965, -4.171], [0.0, 5.896, -4.171], [3.93, 1.965, -4.171], [3.93, 5.896, -4.171], [5.896, 1.965, -2.731], [5.896, 5.896, -2.731], [1.965, 1.965, -2.731], [1.965, 5.896, -2.731], [5.896, 0.0, -1.39], [5.896, 3.931, -1.39], [1.965, 7.862, -1.39], [1.965, 3.931, -1.39], [0.0, 0.0, -0.048], [7.861, 3.931, -0.048], [3.93, 7.862, -0.048], [3.93, 3.931, -0.048], [0.0, 1.965, 1.39], [0.0, 5.896, 1.39], [3.93, 1.965, 1.39], [3.93, 5.896, 1.39], [5.896, 1.965, 2.83], [5.896, 5.896, 2.83], [1.965, 1.965, 2.83], [1.965, 5.896, 2.83], [5.896, 0.0, 4.172], [5.896, 3.931, 4.172], [1.965, 7.862, 4.172], [1.965, 3.931, 4.172], [0.0, 0.0, 5.513], [7.861, 3.931, 5.513], [3.93, 7.862, 5.513], [3.93, 3.931, 5.513], [-0.017, 1.962, 6.947], [-0.084, 5.904, 6.92], [3.977, 1.958, 6.929], [3.925, 5.897, 6.977], [2.002, 1.928, 8.308], [1.872, 5.91, 8.309], [5.892, 2.039, 8.442], [5.889, 5.889, 8.478], [1.899, 3.915, 9.562], [1.897, 7.821, 9.688], [5.891, 0.043, 9.798], [6.052, 3.954, 9.858], [3.879, 4.053, 10.712], [0.001, 0.84, 10.911], [3.854, 7.883, 11.04], [1.045, 3.15, 11.689], [3.414, 2.117, 12.288], [3.791, 5.863, 12.516], [6.207, 3.54, 12.95], [2.333, 7.928, 14.383], [2.182, 4.11, 14.51], [5.022, 5.996, 14.626], [7.519, 5.905, 14.664], [4.504, 2.191, 15.254], [7.983, 1.994, 14.911], [6.261, 0.133, 16.576], [3.568, 6.086, 16.722], [1.022, 6.021, 16.799], [6.279, 4.073, 16.862], [3.37, 2.078, 17.215], [0.98, 2.066, 17.086], [7.443, 6.046, 18.909], [7.418, 2.031, 19.018], [4.906, 6.063, 18.872], [4.96, 2.011, 18.989], [2.18, 0.006, 18.942], [2.2, 4.135, 18.943], [3.615, 5.99, 20.967], [3.558, 2.079, 20.95], [0.82, 5.985, 21.044], [0.87, 2.084, 21.047], [6.151, 0.076, 21.062], [6.14, 4.039, 21.091], [7.437, 5.977, 23.216], [7.416, 2.084, 23.18], [4.807, 6.003, 23.188], [4.818, 2.063, 23.168], [2.275, 0.1, 22.834], [2.268, 4.037, 22.872]]}}, {"contact_face": "(10-12)", "contact_strains_percent": [4.7, 2.2], "area_angstrom2": 77.2, "formula": "As25Cu28Ga45La18P25", "electron_barrier_eV": 0.51, "hole_barrier_eV": 1.29, "interface_energy_J_per_m2": -0.91, "rough_electron_barriers_at_the_semiconductors_upper_and_lower_faces_from_the_field_in_its_middle_eV": [0.38, 0.65], "k_mesh": [4, 4, 1], "largest_force_eV_per_angstrom": 0.048, "relaxation_settled": true, "thickest_mixed_layer_angstrom": 2.7, "contact_atoms": 46, "contact_atoms_over_3.6_angstrom_from_the_semiconductors": 16, "structure_from_the_learned_potential": {"lattice_angstrom": [[-7.861, 3.931, 0.0], [-3.93, -7.861, 0.0], [-4.402, -2.699, 38.367]], "species": ["La", "La", "Cu", "Cu", "Cu", "Cu", "Cu", "P", "La", "P", "Cu", "P", "P", "La", "La", "La", "La", "Cu", "Ga", "Ga", "Ga", "Ga", "Ga", "As", "As", "As", "As", "As", "Ga", "Ga", "Ga", "Ga", "Ga", "P", "P", "P", "P", "P", "Ga", "Ga", "Ga", "Ga", "Ga", "As", "As", "As", "As", "As", "Ga", "Ga", "Ga", "Ga", "Ga", "P", "P", "P", "P", "P", "Ga", "Ga", "Ga", "Ga", "Ga", "As", "As", "As", "As", "As", "Ga", "Ga", "Ga", "Ga", "Ga", "P", "P", "P", "P", "P", "Ga", "Ga", "Ga", "Ga", "Ga", "As", "As", "As", "As", "As", "Ga", "Ga", "Ga", "Ga", "Ga", "P", "P", "P", "P", "P", "Ga", "Ga", "Ga", "Ga", "Ga", "As", "As", "As", "As", "As", "La", "La", "La", "La", "La", "Cu", "Cu", "Cu", "Cu", "P", "Cu", "Cu", "Cu", "Cu", "Cu", "La", "La", "Cu", "Cu", "Cu", "Cu", "La", "La", "Cu", "Cu", "Cu", "Cu", "La", "La", "Cu", "Cu", "Cu", "Cu"], "cartesian_positions_angstrom": [[-7.916, 1.527, -15.997], [-10.058, -2.684, -15.823], [-4.839, -4.932, -16.067], [-2.884, -3.32, -16.023], [-3.303, -0.899, -15.628], [-1.079, 0.305, -15.878], [-4.617, 1.672, -15.127], [-8.091, -3.971, -13.682], [-6.266, -1.778, -14.361], [-9.162, -0.398, -14.339], [-3.678, -4.136, -13.949], [-4.025, -0.041, -13.511], [-7.797, 3.704, -13.55], [-5.883, -5.928, -13.568], [-2.076, -2.105, -12.62], [-5.791, 2.007, -12.233], [-9.88, -2.09, -12.067], [-5.226, -0.942, -11.719], [-4.599, -3.762, -11.654], [-7.094, -3.77, -11.397], [-7.533, -0.261, -11.341], [-0.585, 0.066, -11.061], [-3.154, 0.198, -10.932], [-3.994, -5.721, -9.815], [-7.847, 1.886, -9.829], [-3.925, -2.008, -9.863], [-7.824, -5.689, -9.779], [-7.869, -2.045, -9.704], [-1.946, -2.018, -8.316], [-9.882, -2.005, -8.299], [-5.895, 1.977, -8.302], [-5.89, -5.852, -8.262], [-5.868, -1.962, -8.3], [-9.843, -3.942, -6.959], [-1.968, -3.96, -6.974], [-5.884, -3.907, -6.941], [-5.887, 0.006, -6.989], [-1.968, -0.013, -7.005], [-7.861, -3.931, -5.61], [-7.861, 0.0, -5.61], [-3.93, -3.931, -5.61], [-3.93, 0.0, -5.61], [0.0, 0.0, -5.61], [-7.861, -1.965, -4.171], [-7.861, 1.965, -4.171], [-3.93, -1.965, -4.171], [-3.93, 1.965, -4.171], [-3.93, -5.896, -4.171], [-9.826, -1.965, -2.731], [-1.965, -1.965, -2.731], [-5.896, -1.965, -2.731], [-5.896, 1.965, -2.731], [-5.896, -5.896, -2.731], [-9.826, -3.931, -1.39], [-1.965, -3.931, -1.39], [-5.896, -3.931, -1.39], [-5.896, 0.0, -1.39], [-1.965, 0.0, -1.39], [-7.861, -3.931, -0.048], [-7.861, 0.0, -0.048], [-3.93, -3.931, -0.048], [-3.93, 0.0, -0.048], [0.0, 0.0, -0.048], [-7.861, -1.965, 1.39], [-7.861, 1.965, 1.39], [-3.93, -1.965, 1.39], [-3.93, 1.965, 1.39], [-3.93, -5.896, 1.39], [-9.826, -1.965, 2.83], [-1.965, -1.965, 2.83], [-5.896, -1.965, 2.83], [-5.896, 1.965, 2.83], [-5.896, -5.896, 2.83], [-9.826, -3.931, 4.172], [-1.965, -3.931, 4.172], [-5.896, -3.931, 4.172], [-5.896, 0.0, 4.172], [-1.965, 0.0, 4.172], [-7.861, -3.931, 5.513], [-7.861, 0.0, 5.513], [-3.93, -3.931, 5.513], [-3.93, 0.0, 5.513], [0.0, 0.0, 5.513], [-7.845, -1.965, 6.972], [-7.85, 1.957, 6.966], [-3.941, -1.959, 6.966], [-3.944, 1.965, 6.97], [-3.935, -5.897, 6.951], [-9.828, -1.99, 8.359], [-1.966, -1.962, 8.36], [-5.899, -5.868, 8.368], [-5.9, 1.954, 8.414], [-5.887, -1.964, 8.418], [-2.01, -3.946, 9.694], [-1.927, 0.016, 9.7], [-9.833, -3.934, 9.741], [-5.876, -3.929, 9.763], [-5.903, -0.008, 9.816], [-3.829, 0.018, 11.048], [-7.981, -0.018, 11.051], [-7.862, -3.922, 11.049], [-11.791, -3.894, 11.077], [-3.911, -3.985, 11.108], [-3.849, -1.994, 12.662], [-7.783, -5.858, 12.608], [-7.954, 2.009, 12.604], [-7.932, -2.015, 12.647], [-3.878, -5.906, 12.722], [-5.919, 0.024, 13.431], [-5.878, -3.928, 14.019], [-1.928, 0.042, 14.035], [-9.828, -4.037, 14.037], [-1.934, -3.944, 14.124], [-4.18, -1.681, 15.255], [-7.327, -1.5, 15.724], [-4.188, -5.715, 15.999], [-5.417, 0.232, 16.163], [-7.791, -3.813, 16.201], [-7.695, 1.15, 16.319], [-2.074, -1.633, 16.384], [-9.725, -2.454, 16.508], [-0.144, -0.191, 16.619], [-2.738, -3.911, 16.833], [-3.075, 1.475, 17.59], [-5.331, -2.511, 17.763], [-8.432, -0.796, 17.806], [-5.833, 2.697, 17.074], [-8.257, -3.404, 18.44], [-6.272, 0.492, 18.358], [-9.136, 1.916, 19.063], [-11.283, -2.007, 18.952], [-6.496, -4.398, 20.251], [-4.317, -0.433, 19.954], [-2.202, 0.884, 20.387], [-4.172, -2.984, 20.363], [-7.268, -1.426, 20.543], [-5.44, 2.476, 20.407], [-7.97, 3.715, 21.274], [-9.857, -0.166, 21.09], [-7.829, 1.081, 22.16], [-9.849, -2.682, 21.6]]}, "structure_relaxed_in_r2scan": {"lattice_angstrom": [[-7.861, 3.931, 0.0], [-3.93, -7.861, 0.0], [-4.329, -2.648, 38.432]], "species": ["La", "La", "Cu", "Cu", "Cu", "Cu", "Cu", "P", "La", "P", "Cu", "P", "P", "La", "La", "La", "La", "Cu", "Ga", "Ga", "Ga", "Ga", "Ga", "As", "As", "As", "As", "As", "Ga", "Ga", "Ga", "Ga", "Ga", "P", "P", "P", "P", "P", "Ga", "Ga", "Ga", "Ga", "Ga", "As", "As", "As", "As", "As", "Ga", "Ga", "Ga", "Ga", "Ga", "P", "P", "P", "P", "P", "Ga", "Ga", "Ga", "Ga", "Ga", "As", "As", "As", "As", "As", "Ga", "Ga", "Ga", "Ga", "Ga", "P", "P", "P", "P", "P", "Ga", "Ga", "Ga", "Ga", "Ga", "As", "As", "As", "As", "As", "Ga", "Ga", "Ga", "Ga", "Ga", "P", "P", "P", "P", "P", "Ga", "Ga", "Ga", "Ga", "Ga", "As", "As", "As", "As", "As", "La", "La", "La", "La", "La", "Cu", "Cu", "Cu", "Cu", "P", "Cu", "Cu", "Cu", "Cu", "Cu", "La", "La", "Cu", "Cu", "Cu", "Cu", "La", "La", "Cu", "Cu", "Cu", "Cu", "La", "La", "Cu", "Cu", "Cu", "Cu"], "cartesian_positions_angstrom": [[-7.907, 1.542, -16.024], [-10.127, -2.747, -15.803], [-4.883, -4.972, -16.072], [-2.933, -3.294, -16.054], [-3.403, -0.902, -15.643], [-1.191, 0.254, -15.841], [-4.618, 1.437, -15.252], [-8.071, -3.818, -13.519], [-6.297, -1.721, -14.417], [-9.249, -0.371, -14.46], [-3.765, -4.09, -13.996], [-4.092, -0.013, -13.496], [-7.802, 3.793, -13.411], [-5.968, -5.91, -13.56], [-2.109, -2.057, -12.74], [-5.775, 2.065, -12.251], [-9.923, -1.976, -12.089], [-5.286, -1.017, -11.76], [-4.693, -3.553, -11.793], [-7.069, -3.715, -11.299], [-7.575, -0.174, -11.308], [-0.655, 0.088, -10.978], [-3.244, 0.166, -10.886], [-3.97, -5.702, -9.787], [-7.828, 1.91, -9.799], [-3.891, -2.037, -9.847], [-7.838, -5.682, -9.732], [-7.871, -1.997, -9.685], [-1.939, -2.037, -8.31], [-9.893, -2.037, -8.286], [-5.892, 1.991, -8.287], [-5.868, -5.851, -8.261], [-5.849, -1.948, -8.318], [-9.831, -3.948, -6.912], [-1.961, -3.977, -6.949], [-5.883, -3.901, -6.93], [-5.889, 0.008, -6.969], [-1.963, -0.014, -6.985], [-7.861, -3.931, -5.61], [-7.861, 0.0, -5.61], [-3.93, -3.931, -5.61], [-3.93, 0.0, -5.61], [0.0, 0.0, -5.61], [-7.861, -1.965, -4.171], [-7.861, 1.965, -4.171], [-3.93, -1.965, -4.171], [-3.93, 1.965, -4.171], [-3.93, -5.896, -4.171], [-9.826, -1.965, -2.731], [-1.965, -1.965, -2.731], [-5.896, -1.965, -2.731], [-5.896, 1.965, -2.731], [-5.896, -5.896, -2.731], [-9.826, -3.931, -1.39], [-1.965, -3.931, -1.39], [-5.896, -3.931, -1.39], [-5.896, 0.0, -1.39], [-1.965, 0.0, -1.39], [-7.861, -3.931, -0.048], [-7.861, 0.0, -0.048], [-3.93, -3.931, -0.048], [-3.93, 0.0, -0.048], [0.0, 0.0, -0.048], [-7.861, -1.965, 1.39], [-7.861, 1.965, 1.39], [-3.93, -1.965, 1.39], [-3.93, 1.965, 1.39], [-3.93, -5.896, 1.39], [-9.826, -1.965, 2.83], [-1.965, -1.965, 2.83], [-5.896, -1.965, 2.83], [-5.896, 1.965, 2.83], [-5.896, -5.896, 2.83], [-9.826, -3.931, 4.172], [-1.965, -3.931, 4.172], [-5.896, -3.931, 4.172], [-5.896, 0.0, 4.172], [-1.965, 0.0, 4.172], [-7.861, -3.931, 5.513], [-7.861, 0.0, 5.513], [-3.93, -3.931, 5.513], [-3.93, 0.0, 5.513], [0.0, 0.0, 5.513], [-7.846, -1.964, 6.956], [-7.854, 1.959, 6.95], [-3.942, -1.959, 6.951], [-3.943, 1.965, 6.957], [-3.934, -5.896, 6.938], [-9.828, -1.985, 8.359], [-1.967, -1.96, 8.361], [-5.897, -5.874, 8.37], [-5.904, 1.948, 8.409], [-5.889, -1.958, 8.416], [-2.014, -3.94, 9.678], [-1.933, 0.014, 9.687], [-9.832, -3.936, 9.715], [-5.878, -3.929, 9.738], [-5.903, -0.005, 9.792], [-3.84, -0.004, 11.048], [-7.976, -0.016, 11.032], [-7.863, -3.934, 11.027], [-11.788, -3.899, 11.063], [-3.915, -3.969, 11.103], [-3.833, -1.99, 12.642], [-7.785, -5.865, 12.57], [-7.958, 2.003, 12.561], [-7.94, -2.025, 12.583], [-3.894, -5.912, 12.657], [-5.928, 0.012, 13.47], [-5.889, -3.915, 14.016], [-1.915, 0.034, 14.069], [-9.825, -4.061, 14.084], [-1.919, -3.986, 14.141], [-4.185, -1.668, 15.282], [-7.317, -1.454, 15.754], [-4.221, -5.732, 16.056], [-5.364, 0.272, 16.167], [-7.795, -3.76, 16.209], [-7.636, 1.145, 16.328], [-2.032, -1.718, 16.358], [-9.725, -2.458, 16.537], [-0.2, -0.194, 16.663], [-2.788, -3.932, 16.868], [-3.117, 1.519, 17.649], [-5.341, -2.543, 17.736], [-8.446, -0.758, 17.804], [-5.863, 2.767, 17.122], [-8.276, -3.395, 18.477], [-6.274, 0.514, 18.339], [-9.189, 1.937, 19.109], [-11.318, -2.03, 18.95], [-6.482, -4.414, 20.293], [-4.297, -0.438, 19.967], [-2.249, 0.895, 20.441], [-4.164, -2.942, 20.405], [-7.188, -1.434, 20.54], [-5.47, 2.433, 20.476], [-8.012, 3.769, 21.294], [-9.817, -0.165, 21.157], [-7.804, 0.999, 22.316], [-9.834, -2.699, 21.494]]}}], "notes_on_the_results": {"notes": ["in cells 1, 2 and 3 the two interfaces together are rich in the semiconductor's anions, as the search could choose among a face's endings and add atoms; a real contact with fewer to draw on could have another barrier", "in all of its cells the two crystals have mixed, so the interface isn't abrupt: the barrier there is that of the mixed layer found, and not of the contact's own crystal and face, and the interface energy includes the heat of that reaction, as far as this thin cell and short search let it go", "the search could add or remove atoms at the chemical potentials given, as if from a reservoir, and the interface energy includes what that gained; had the two crystals been their only source, with pure elements left over or the alloy's proportions shifted, the same cells would give −0.71 J/m², or less if those elements reacted in turn", "along (001) this ordered alloy is a stack of pure planes, and the search tried only three of each face's four endings, so which parent compound's layer meets the contact, and a surplus of up to a plane, may come from that limit or from only a slight preference"]}, "run_times": ["structure search with the learned potential PET-MAD, 3 runs (85 to 141 atoms): 447 to 616 s each on 16 vCPUs (AMD EPYC).", "r²SCAN relaxation in our DFT code, 3 runs (85 to 141 atoms): 135 to 293 s each on 16 vCPUs (AMD EPYC).", "r²SCAN single point in our DFT code (85 atoms): 529 s on 16 vCPUs (AMD EPYC).", "r²SCAN single point in our DFT code, 2 runs (117 to 141 atoms): 219 to 383 s each on 16 vCPUs (AMD EPYC)."]}